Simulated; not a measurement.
{"formula": "CuNbS2", "space_group": "P6_3/mmc", "property": "relaxed structure and formation energy", "method": {"name": "r²SCAN", "program": "dft", "known_error": "On compounds other than oxides and halides in our tests, it missed measured formation enthalpies by 0.06 eV per atom and volumes by 1.6% on average. Its competing phases and elements may have used any of our builds. Put on one zero, their energies agreed within 0.13 meV per atom in nine of ten, but about one magnetic run in fifty ended in another state."}, "notes": ["A learned potential took the relaxation's first steps, and DFT finished it. No distortion of lower symmetry was looked for, except any that an order of spins or orbitals brings, so the crystal may be unstable against one.", "The hull is built from a list of measured and predicted phases of these elements, in the same method. Most of those were relaxed by a learned potential and then loosely by DFT, which in a few left the potential's cell as it was.", "In our tests the cohesive energies of 22 transition metals missed by 0.4 eV per atom on average, and a compound carries its elements' errors in proportion.", "The formation energy is relative to fcc Cu, bcc Nb and orthorhombic S₈.", "Our list of phases has no other structure of this formula, so none was compared.", "r²SCAN puts Cu's and Ag's filled d levels too high, so such a compound's gap is typically 0.6 to 1.1 eV too narrow, and can close."], "caution": "Some of these results are doubtful; see the notes after them.", "values": {"formation_energy_eV_per_atom": -0.919, "energy_above_hull_meV_per_atom": 86, "cohesive_energy_eV_per_atom": 4.98, "band_gap_eV": 0.2, "gap_is_direct": false, "least_direct_gap_eV": 0.93, "density_g_per_cm3": 5.1, "volume_Å3_per_atom": 17.96, "magnetic_order": "none", "dimensions_of_bonding": 3, "is_polar": false, "nearest_neighbours_Å": {"Cu–S": 2.14, "Nb–S": 2.48}, "neighbours": {"Cu": "2 S at 2.14 Å (180° apart)", "Nb": "6 S at 2.48 Å and 6 Nb at 3.35 Å [NbS₆ trigonal prism]", "S": "1 Cu at 2.14 Å and 3 Nb at 2.48 Å"}, "shortest_distances_of_other_pairs_Å": {"Cu–Cu": 3.35}, "lowest_mixture_of_other_formulas": [{"formula": "Cu2Nb3S6", "space_group": "Cmc2_1", "share_of_atoms": 0.917, "formation_energy_eV_per_atom": -1.097, "structure_is_from": "our own calculations"}, {"formula": "Cu", "share_of_atoms": 0.083}], "energy_above_that_mixture_meV_per_atom": 86}, "structure": {"cell": {"a": 3.353, "c": 14.755}, "sites": [["Cu", "2a", 0, 0, 0], ["Nb", "2c", "1/3", "2/3", 0.25], ["S", "4e", 0, 0, 0.1451]], "relaxed_in": "r²SCAN", "before_relaxation": {"source": "a calculated one from the Alexandria database", "space_group": "P6_3/mmc", "cell": {"a": 3.364, "c": 14.87}, "sites": [["Cu", "2a", 0, 0, 0], ["Nb", "2c", "1/3", "2/3", 0.25], ["S", "4e", 0, 0, 0.1453]]}}, "notes_on_the_results": {"notes": ["With a gap as narrow as this crystal's, r²SCAN can put the wrong valley lowest, as it does in Ge.", "Through its 6 S, Nb shares edges with 6 Nb. That count leaves out Cu.", "The relaxed crystal is itself among the listed phases, one from Alexandria.", "No moments survive from a start with parallel spins.", "The band gap is indirect, from H to a point near k = (0.17, 0.17, 0). The least direct gap lies at a point near k = (0.17, 0.17, 0). Here k is in the reciprocal axes of the conventional cell."]}, "run_times": {"relaxation_and_ground_state": ["The learned potential PET-MAD, first guess at the structure, which DFT may not use (8 atoms): 21 s on 4 vCPUs (AMD EPYC).", "r²SCAN single point, 5 runs (8 atoms): from 4 s (128 k-points, light settings) to 11 s (576 k-points) on 4 vCPUs, summing to 30 s.", "r²SCAN relaxation (8 atoms, 162 k-points, 5 steps): 3 s on one H100 GPU.", "r²SCAN single point with band energies, 3 runs (8 atoms, 243 k-points): from 5 s (bands at 30 k-points) to 15 s (bands at 98 k-points) on 4 vCPUs (Intel Xeon), summing to 27 s.", "Together these used 5.2 vCPU-minutes and 3 s of an H100."]}}